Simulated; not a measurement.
{"formula": "Ag4SeF2", "space_group": "Fdd2", "property": "band gap", "method": {"name": "HSE06, without phonons or spin–orbit coupling, but for the values that name the coupling", "program": "dft", "known_error": "In our tests on 80 compounds of Cu or Ag, HSE06 missed the measured gap by 0.35 eV on average, and was usually too narrow."}, "notes": ["HSE06's band edges were sought on its k-mesh, at points where the ground state's bands lie at or near their edges, and where its own levels pointed to a narrower gap. So a place that symmetry doesn't fix is usually taken from those bands, and is only rough.", "The change that spin–orbit coupling makes to the gap is from HSE06 made self-consistent with it.", "Coordinates of k are in the reciprocal axes of the conventional cell.", "The remaining notes are on the crystal's structure and ground state.", "r²SCAN puts Cu's and Ag's filled d levels too high, so such a compound's gap is typically 0.6 to 1.1 eV too narrow, and can close."], "structure": {"cell": {"a": 9.685, "b": 13.895, "c": 7.446}, "sites": [["Ag", "16b", 0.0835, 0.0901, 0], ["Ag", "16b", 0.1172, 0.1652, 0.6313], ["Se", "8a", 0, 0, 0.7146], ["F", "16b", 0.1121, 0.0766, 0.3107]], "relaxed_in": "r²SCAN", "starting_structure": "a calculated one from the Alexandria database"}, "values": {"band_gap_eV": 0.46, "gap_type": "indirect", "valence_top_at": "near k = (0, 0, 0.78)", "conduction_bottom_at": "Γ", "least_direct_gap_eV": 0.49, "least_direct_gap_at": "Γ", "band_gap_with_spin_orbit_eV": 0.46, "gap_type_with_spin_orbit": "indirect, but nearly direct", "least_direct_gap_with_spin_orbit_eV": 0.48}, "ground_state": {"method": "r²SCAN", "program": "dft", "energy_above_hull_meV_per_atom": 16, "band_gap_eV": 0.0, "magnetic_order": "none"}, "run_times": {"this_property": ["HSE06 single point with band energies, 6 runs (14 atoms): from 42 s (32 k-points, bands at 2 k-points) to 2.9 min (75 k-points, bands at 3 k-points) on 16 vCPUs, summing to 8.1 min.", "HSE06 single point, 3 runs (14 atoms): from 65 s (45 k-points) to 91 s (75 k-points) on 16 vCPUs (AMD EPYC), summing to 3.7 min.", "r²SCAN+SOC single point with band energies (14 atoms, 128 k-points, with a search for the band edges over many further k-points): 54 s on 16 vCPUs (AMD EPYC).", "HSE06+SOC single point with band energies, 2 runs (14 atoms, 45 k-points): 5.2 min (bands at 1 k-point) and 5.9 min (bands at 4 k-points) on 32 vCPUs (AMD EPYC).", "Together these used 9.3 vCPU-hours."]}}